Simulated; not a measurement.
{"fragment": "CH2CHCH2O", "formula": "C3H5O", "face": "Ni(111)", "about": "Part of a network of reactions for the thermal atomic layer deposition of Ni on itself. The slab was cut from the crystal at rev-vdW-DF2's lattice (a = 3.497 Å), and is 6.1 Å thick, with its lowest 50% of atoms held. It's a magnet in rev-vdW-DF2, with up to 0.7 μB on an atom, and the learned potentials that proposed its structures take no spin. In rev-vdW-DF2's tests of this slab with Cl, CO and an adatom, a finer k-mesh than the energies' moved an energy of adsorption by up to 0.01 eV (0.8%), a wider cell (where the site was the same) by 0.007 eV (0.4%), and more held layers by 0.01 eV (0.6%), where the percentages are of those energies' mean size. r²SCAN+rVV10 makes the clean slab a stronger magnet than rev-vdW-DF2 does (0.81 μB an atom against 0.65), and can stand apart on it: counted from CH₄ and H₂, it puts a C atom 0.48 eV higher, against at most 0.13 on the pure metals without spin.", "method": "Plane-wave PAW DFT. rev-vdW-DF2 made the structures and vibrations, from starts that learned potentials proposed, and r²SCAN+rVV10, optB88-vdW and RPBE are single points on those structures. optB88-vdW is close kin to rev-vdW-DF2, so their agreement shows little, and RPBE has no dispersion, so it binds large fragments too weakly. A star marks what is adsorbed. Each fragment is alone in its cell on a clean face, where a film that grows is crowded and rough. Energies are electronic, with no zero-point energy unless they say so. The slab is Ni64, with its lowest 32 atoms held, in a cell of 0.85 nm² by 22.5 Å, with a dipole correction. Its k-mesh is 2×2 shifted for structures and 3×3 shifted for energies, which are extrapolated from a Gaussian smearing of 0.2 eV. Each energy had a search for lower electronic states. rev-vdW-DF2's also tested for a magnet, and the other methods have spin only where it found one. Free molecules and solids were relaxed in rev-vdW-DF2 too, in cells and meshes of their own, and each method has one cutoff for them and the slab. Atoms count as bonded within 1.22 times the sum of their covalent radii plus 0.1 Å, and hollows of different stacking aren't told apart. Wavenumbers are with the slab held still, so by the reduced mass the stretch of a bond to one of its atoms is too low, by up to about half where that atom is much the lighter.", "search": "The learned potential PET-MAD relaxed 112 starts, which were made by docking it at random sites. It then tried 64 changes to the lowest. Another learned potential relaxed 144 more starts. DFT relaxed 5 of the proposed structures.", "known_errors": ["Against 9 binding energies of H, O and small molecules on Ru, Rh and Ir, derived from measurements, the mean absolute error was 0.33 eV (29% of the mean size) in rev-vdW-DF2, 0.49 (43%) in r²SCAN+rVV10, 0.33 (29%) in optB88-vdW and 0.29 (25%) in RPBE. In rev-vdW-DF2, all of them were too strong. RPBE's error is mostly that of NH₃ and two alkanes, which it binds too weakly or not at all. In rev-vdW-DF2, 7 differences between them of over 0.2 eV (0.61 on average) were 25% off, and 100% had the right sign. So rev-vdW-DF2 missed our pass mark (0.2 eV and 25%, with differences under 50% off and 85% right in sign). Trends between faces are barely tested. No measured case had a halogen, a precursor or a large ligand, or was on Mo or a compound.", "A random 75 early fragments were searched again, about three times as hard and from another seed. In rev-vdW-DF2 that found a state over 0.1 eV lower (3% of a mean formation energy) in 6 of them, by at most 0.8 eV. The larger ones among them had had about 50 to 65 starts on PET-MAD, where later ones have 112."], "first_starts_that_became_something_else_on_PET-MAD": {"CH2CHCHO* + H*": 20, "CH2CHCO* + 2 H*": 2, "cyclo[CH(CH2)CH2O]*": 1}, "formation_energy_eV": {"reaction": "3 CH4(g) + H2O(g) → CH2CHCH2O* + 4.5 H2(g)", "rev-vdW-DF2": 2.65, "r²SCAN+rVV10": 2.59, "optB88-vdW": 2.62, "RPBE": 4.35, "range": "1.76 eV, 58% of their mean size (0.06 eV without RPBE)", "signs": "agree"}, "in_rev-vdW-DF2": {"bonded": "C to 2 Ni; C to 1 Ni; O to 3 Ni", "bonds_to_the_slab_Å": {"C1–Ni(s)": [2.09, 2.26], "C4–Ni(s)": [2.0], "O9–Ni(s)": [1.93, 1.94, 2.17]}, "own_bonds_Å": {"C1–H2": 1.12, "C1–H3": 1.11, "C1–C4": 1.44, "C4–H5": 1.1, "C4–C6": 1.52, "C6–H7": 1.1, "C6–H8": 1.1, "C6–O9": 1.45}, "bader_charge_e": -0.72, "bader_charges_e": {"C1": -0.23, "H2": 0.03, "H3": 0.04, "C4": -0.1, "H5": 0.04, "C6": 0.46, "H7": 0.02, "H8": 0.03, "O9": -1.01}, "work_function_eV": {"clean": 5.33, "with_it": 4.41}, "d_band_centre_of_the_bonded_atoms_when_clean_eV": -1.46, "moment_of_the_cell_μB": {"clean": 41.45, "with_it": 41.13}, "largest_move_of_a_slab_atom_Å": 0.15, "wavenumbers_cm-1": "97 111 141 278 304 335 376 407 556 694 787 843 892 940 958 1101 1141 1205 1301 1305 1366 1431 2768 2899 2909 2970 3028", "poses_and_their_eV_above_it_on_the_structures_mesh": [["C to 2 Ni; C to 1 Ni; O to 3 Ni", 0.0], ["C to 3 Ni; C to 1 Ni; O to 2 Ni", 0.01]], "structure_Å": "C1 0.00 0.00 1.81; H2 0.06 1.09 2.02; H3 0.93 -0.52 2.11; C4 -1.24 -0.65 2.12; H5 -1.18 -1.66 2.54; C6 -2.47 0.14 2.53; H7 -2.20 1.05 3.09; H8 -3.13 -0.48 3.15; O9 -3.25 0.57 1.38; Ni(s) -0.98 -0.78 0.14; Ni(s) 0.24 1.40 0.05; Ni(s) -4.76 1.41 0.06; Ni(s) -3.49 -0.79 0.02; Ni(s) -2.25 1.45 -0.02"}, "run_times": ["a search for a fragment's poses with the learned potential PET-MAD (73 atoms): 452 s on 16 vCPUs (AMD EPYC).", "relaxations with a learned potential, and not DFT (73 atoms): 25 s on one shared H100.", "rev-vdW-DF2 relaxation of a slab, 6 runs (64 to 73 atoms): 78 to 662 s each on 16 vCPUs (AMD EPYC, Intel Xeon).", "rev-vdW-DF2 single point on a slab, with a search for lower electronic states, 4 runs (64 to 73 atoms): 145 to 320 s each on 16 vCPUs (AMD EPYC, Intel Xeon).", "r²SCAN+rVV10 single point on a slab, with a search for lower electronic states, 2 runs (64 to 73 atoms): 550 to 704 s each on 16 vCPUs (Intel Xeon).", "optB88-vdW single point on a slab, with a search for lower electronic states, 2 runs (64 to 73 atoms): 158 to 174 s each on 16 vCPUs (AMD EPYC, Intel Xeon).", "RPBE single point on a slab, with a search for lower electronic states, 2 runs (64 to 73 atoms): 262 to 316 s each on 16 vCPUs (Intel Xeon).", "rev-vdW-DF2 force constants of an adsorbate by finite differences in the DFT code, 2 runs (73 atoms): 766 to 2,248 s each on 16 vCPUs (AMD EPYC, Intel Xeon)."]}